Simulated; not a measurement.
{"material": "amorphous SiO₂/largely crystalline HfO₂ with an oxide layer of 50% Gd and 50% Y", "family": "dipole layers between amorphous silica and largely crystalline hafnia", "design": {"dopant": "Y", "codopant": "Gd", "share": 50}, "added_cations_1e14_per_cm2": {"Gd": 3.63, "Y": 3.63}, "method": "Learned potentials made this structure. NEP89 quenched the two films, and PET-MAD relaxed them, and then, with every mass set to 25 u, melted the middle of the stack at 5000 K, held it at 3200 K for 4.5 ps, cooled it to 1400 K in 9 ps and then to 100 K, and relaxed it. r²SCAN in VASP at 420 eV (PAW, Γ point, dipole correction) then relaxed it for up to 12 steps, towards 0.12 eV/Å. Atoms tagged 0 stayed where the potentials put them, and those tagged 2 moved as one body. A threshold shift is the vacuum step of a blank, which is the same stack with a layer of HfO₂, less this stack's. The learned potential is poor for open 4f shells, so it melted Y in place of Gd, and only the DFT relaxation tells the two apart. There Gd is trivalent, with its 4f electrons held in the core, so their levels are left out of the gap. Our DFT code has no PAW file of Eu, Gd or Yb with 4f in the core, so VASP calculated these cells. The undoped ones are our DFT code's.", "check_against_measurements": "This method missed its check: for six elements, differences between mean shifts were 0.32 V off, where 0.25 was allowed and predicting no change gives 0.44. That supports a large change's direction, and not its size. The other quantities are unchecked. Measured with Gd alone, in other stacks: about −0.35 V from a cap of unknown dose, though +0.11 V without the gate's silicon overlayer (Caraveo-Frescas et al., Applied Physics Letters, 2012). Measured with Y alone, in other stacks: −0.14 V for 0.1 nm of its oxide, and −0.22 V for 0.7 nm (Zheng et al., IEEE Transactions on Electron Devices, 2022).", "limits": "There is no silicon channel, gate metal or fixed charge, and the layer was put at the interface by hand. The potentials have no explicit long-range electrostatics. PET-MAD's energies favour large dipoles more than r²SCAN's do, so it probably exaggerates differences between layers. The slab's free faces can set its gap. The melt's height is fixed by an assumed volume for each oxide, which the added thickness mostly repeats.", "note": "This is one small glass. Its step scatters from glass to glass by 0.6 to 1.2 V, depending on the layer, so only the mean of many is a prediction. A state's shares are of its weight inside VASP's PAW spheres, and another division would give other shares.", "zero_of_the_shifts": "The blank only adds HfO₂ to HfO₂, which should shift nothing, yet its vacuum step lies 0.26 ± 0.05 V from that of the stack with no layer, for an unknown cause. So the zero of these shifts is unsure by about that much, and those from the blank were mostly more negative than the measured ones.", "threshold_shift_of_all_cells_V": {"mean": -0.5, "standard_error": 0.072, "cells": 128, "mean_from_the_stack_with_no_layer": -0.236}, "r2SCAN": {"vacuum_step_hafnia_less_silica_eV": -0.498, "slab_gap_eV": 4.202, "highest_filled_state_shares": {"O": 0.91, "Si": 0.0, "Hf": 0.07, "Y": 0.0, "Gd": 0.02}, "lowest_empty_state_shares": {"O": 0.17, "Si": 0.0, "Hf": 0.82, "Y": 0.01, "Gd": 0.01}, "threshold_shift_V": -1.179, "largest_force_left_eV_per_angstrom": 0.086, "dopants": {"Gd": {"effective_coordination_number": 4.97, "oxygen_bond_angstrom": 2.291, "share_of_its_oxygens_on_Si": 0.17, "share_of_its_oxygens_on_Hf": 0.72}, "Y": {"effective_coordination_number": 5.32, "oxygen_bond_angstrom": 2.285, "share_of_its_oxygens_on_Si": 0.5, "share_of_its_oxygens_on_Hf": 0.44}}, "Si_O_Si_bridges": 43, "oxygens_on_one_Si": 10, "O_O_bonds": 0}, "structure_from_the_learned_potentials": {"cell_angstrom": [10.5, 10.5, 29.0], "elements": "O O O O Si O O Si Si Si O O Si O O O O Si Si O O O O O Si Si O Si O O O O O Si Si Si O Si Si Si Si O O O O O O Si O O O O O O O O O O Si Si Si O O Si O O Si O O O Si O O O Hf O O Hf O O O Hf O O Hf O Hf Hf O O O O Hf Hf Hf O O O Hf Hf O O O O O O O Hf Hf Hf Hf O O Hf Hf O O O O Hf O O Hf Hf O Hf O Hf O O O Hf O O O O O O Hf O O O O O O O O Y O O O Y Gd O Gd O O Gd O Y O Gd Y O", "tags": "01001011111001110110111010011010100000000111001001101010000100000110111021211212122221222112111221122222221111111222111112112112121212122222121111111111111111111111", "positions_angstrom": [[6.782, 2.084, 7.392], [9.801, 6.958, 10.217], [2.41, 1.189, 8.19], [6.141, 0.869, 5.153], [1.642, 6.242, 12.057], [6.708, 7.78, 6.421], [5.979, 10.076, 11.951], [10.493, 1.061, 11.463], [10.464, 5.506, 9.692], [6.77, 8.643, 11.876], [8.527, 5.113, 12.608], [4.824, 8.987, 5.274], [7.979, 6.825, 6.839], [5.104, 2.086, 11.895], [4.55, 6.158, 9.897], [1.351, 5.581, 10.562], [10.348, 5.186, 8.074], [2.483, 0.353, 9.626], [8.276, 7.3, 9.733], [9.706, 1.882, 7.795], [1.49, 0.896, 10.775], [5.624, 7.476, 12.004], [7.444, 5.99, 10.245], [5.014, 4.557, 7.59], [5.277, 0.711, 11.039], [10.426, 5.354, 6.459], [1.465, 5.712, 6.007], [8.125, 4.724, 11.078], [2.151, 9.326, 9.206], [2.702, 5.34, 8.285], [9.479, 4.36, 10.262], [10.083, 3.88, 5.903], [10.338, 2.522, 12.062], [9.359, 0.531, 8.629], [7.016, 2.098, 5.78], [4.957, 0.007, 5.881], [5.346, 5.989, 5.331], [6.513, 0.741, 8.25], [1.21, 9.049, 7.913], [5.143, 7.518, 5.941], [9.977, 2.309, 6.249], [7.515, 8.545, 10.418], [7.953, 8.592, 12.972], [7.057, 3.513, 10.866], [9.336, 6.486, 5.964], [7.905, 10.429, 8.268], [3.874, 0.216, 10.442], [2.366, 6.455, 7.158], [0.948, 1.643, 5.914], [6.508, 9.237, 15.196], [6.165, 1.099, 9.762], [7.331, 5.355, 7.028], [0.792, 5.436, 13.205], [8.602, 1.874, 5.44], [4.404, 3.621, 9.899], [1.222, 7.476, 7.703], [6.362, 3.542, 5.38], [3.753, 7.246, 6.804], [2.174, 0.802, 6.594], [4.702, 6.237, 11.521], [5.979, 4.816, 6.309], [10.334, 9.829, 8.188], [5.356, 10.391, 7.478], [4.13, 4.898, 8.906], [1.809, 9.721, 6.566], [3.264, 6.286, 12.291], [5.462, 3.496, 11.166], [3.577, 0.885, 5.773], [9.459, 0.786, 10.219], [5.263, 4.813, 12.095], [0.042, 2.865, 16.607], [8.545, 7.534, 8.159], [7.459, 5.538, 22.021], [2.319, 8.26, 19.702], [2.207, 6.657, 22.317], [3.835, 5.657, 18.947], [0.821, 2.383, 15.288], [9.209, 1.405, 22.319], [7.999, 7.35, 17.886], [7.457, 8.064, 21.829], [8.928, 6.699, 20.19], [3.957, 4.073, 23.417], [3.949, 2.817, 21.834], [5.707, 8.03, 23.78], [2.207, 1.408, 22.319], [7.469, 4.458, 18.059], [5.709, 6.656, 22.312], [3.956, 9.322, 23.415], [2.21, 5.223, 23.847], [6.263, 5.707, 15.474], [6.968, 9.932, 18.769], [0.454, 8.063, 21.831], [7.534, 8.219, 19.74], [5.473, 0.887, 18.353], [4.147, 3.776, 19.914], [5.71, 5.221, 23.841], [0.455, 2.814, 21.836], [0.308, 6.12, 17.795], [8.887, 0.222, 18.352], [5.708, 1.406, 22.317], [9.208, 2.778, 23.789], [2.205, 8.03, 23.787], [5.707, 10.47, 23.844], [2.208, 10.472, 23.845], [3.957, 0.291, 22.025], [7.457, 2.814, 21.833], [8.88, 9.819, 16.554], [9.036, 5.617, 18.527], [7.477, 3.112, 19.707], [0.523, 2.702, 19.625], [4.014, 7.77, 18.675], [2.642, 7.089, 17.097], [3.597, 8.35, 14.588], [0.457, 9.319, 23.416], [7.458, 9.318, 23.414], [9.208, 10.468, 23.846], [5.97, 4.348, 20.197], [5.218, 1.265, 16.328], [5.658, 7.519, 19.891], [0.901, 9.587, 20.027], [2.03, 4.108, 19.826], [7.458, 0.289, 22.027], [2.176, 5.244, 17.862], [7.114, 7.429, 16.035], [9.207, 8.027, 23.783], [4.595, 9.667, 15.802], [9.197, 1.556, 20.169], [7.459, 4.072, 23.414], [5.791, 1.71, 20.194], [9.207, 5.221, 23.843], [1.714, 1.065, 20.12], [0.458, 4.07, 23.42], [1.26, 3.352, 17.618], [5.706, 2.781, 23.785], [4.063, 2.528, 18.351], [0.458, 0.287, 22.026], [0.46, 5.536, 22.027], [2.206, 2.781, 23.791], [9.21, 6.655, 22.314], [3.949, 8.066, 21.831], [9.434, 4.032, 19.708], [3.957, 5.54, 22.026], [4.218, 9.819, 17.911], [9.289, 9.384, 19.901], [10.375, 0.024, 12.714], [1.155, 7.774, 12.284], [3.158, 4.497, 16.206], [3.071, 2.232, 16.263], [8.296, 2.068, 14.669], [5.152, 7.728, 16.854], [0.466, 9.816, 18.144], [9.929, 3.59, 13.747], [7.272, 3.341, 16.185], [0.245, 8.814, 14.694], [1.876, 9.533, 13.596], [7.326, 1.872, 17.996], [8.959, 7.012, 15.369], [4.074, 6.371, 15.426], [10.002, 1.841, 17.744], [9.679, 7.181, 13.322], [9.451, 4.0, 16.218], [0.021, 8.179, 16.707], [8.619, 10.384, 14.466], [3.052, 0.36, 15.065]]}, "structure_after_r2SCAN": {"cell_angstrom": [10.5, 10.5, 29.0], "elements": "O O O O Si O O Si Si Si O O Si O O O O Si Si O O O O O Si Si O Si O O O O O Si Si Si O Si Si Si Si O O O O O O Si O O O O O O O O O O Si Si Si O O Si O O Si O O O Si O O O Hf O O Hf O O O Hf O O Hf O Hf Hf O O O O Hf Hf Hf O O O Hf Hf O O O O O O O Hf Hf Hf Hf O O Hf Hf O O O O Hf O O Hf Hf O Hf O Hf O O O Hf O O O O O O Hf O O O O O O O O Y O O O Y Gd O Gd O O Gd O Y O Gd Y O", "tags": "01001011111001110110111010011010100000000111001001101010000100000110111021211212122221222112111221122222221111111222111112112112121212122222121111111111111111111111", "positions_angstrom": [[6.782, 2.084, 7.392], [9.673, 6.914, 10.254], [2.41, 1.189, 8.19], [6.141, 0.869, 5.153], [1.54, 6.257, 11.978], [6.708, 7.78, 6.421], [5.926, 10.09, 11.917], [10.429, 1.184, 11.392], [10.375, 5.484, 9.682], [6.643, 8.63, 11.801], [8.37, 5.162, 12.47], [4.824, 8.987, 5.274], [7.979, 6.825, 6.839], [5.051, 2.088, 11.899], [4.502, 6.159, 9.896], [1.272, 5.54, 10.51], [10.348, 5.186, 8.074], [2.457, 0.337, 9.619], [8.176, 7.295, 9.704], [9.706, 1.882, 7.795], [1.42, 0.751, 10.785], [5.493, 7.485, 11.978], [7.304, 5.979, 10.106], [5.014, 4.557, 7.59], [5.234, 0.73, 11.024], [10.426, 5.354, 6.459], [1.465, 5.712, 6.007], [7.991, 4.739, 10.958], [2.182, 9.307, 9.179], [2.702, 5.34, 8.285], [9.34, 4.342, 10.159], [10.083, 3.88, 5.903], [10.499, 2.688, 11.851], [9.359, 0.531, 8.629], [7.016, 2.098, 5.78], [4.957, 0.007, 5.881], [5.346, 5.989, 5.331], [6.513, 0.741, 8.25], [1.21, 9.049, 7.913], [5.143, 7.518, 5.941], [9.977, 2.309, 6.249], [7.351, 8.53, 10.324], [7.848, 8.55, 12.844], [6.953, 3.504, 10.793], [9.336, 6.486, 5.964], [7.905, 10.429, 8.268], [3.83, 0.243, 10.444], [2.366, 6.455, 7.158], [0.948, 1.643, 5.914], [6.256, 9.386, 14.84], [6.12, 1.11, 9.746], [7.331, 5.355, 7.028], [0.667, 5.493, 13.125], [8.602, 1.874, 5.44], [4.327, 3.609, 9.89], [1.222, 7.476, 7.703], [6.362, 3.542, 5.38], [3.753, 7.246, 6.804], [2.174, 0.802, 6.594], [4.61, 6.22, 11.518], [5.979, 4.816, 6.309], [10.334, 9.829, 8.188], [5.356, 10.391, 7.478], [4.13, 4.898, 8.906], [1.809, 9.721, 6.566], [3.165, 6.228, 12.286], [5.38, 3.49, 11.154], [3.577, 0.885, 5.773], [9.386, 0.877, 10.184], [5.184, 4.801, 12.089], [-0.262, 2.978, 16.291], [8.545, 7.534, 8.159], [7.081, 5.657, 21.573], [1.955, 8.43, 19.22], [1.829, 6.776, 21.87], [3.487, 5.827, 18.529], [0.55, 2.442, 15.006], [8.831, 1.524, 21.871], [7.538, 7.408, 17.519], [7.079, 8.183, 21.381], [8.541, 6.797, 19.754], [3.579, 4.192, 22.97], [3.571, 2.936, 21.387], [5.329, 8.148, 23.333], [1.829, 1.527, 21.871], [7.107, 4.538, 17.622], [5.331, 6.774, 21.865], [3.578, 9.441, 22.968], [1.832, 5.342, 23.4], [5.945, 5.87, 15.044], [6.634, 10.05, 18.35], [0.076, 8.182, 21.384], [7.172, 8.334, 19.313], [5.173, 1.02, 17.961], [3.776, 3.942, 19.507], [5.332, 5.34, 23.394], [0.077, 2.933, 21.389], [-0.031, 6.218, 17.474], [8.547, 0.362, 17.988], [5.33, 1.525, 21.87], [8.83, 2.897, 23.342], [1.827, 8.149, 23.339], [5.329, 10.589, 23.396], [1.83, 10.591, 23.398], [3.579, 0.41, 21.578], [7.079, 2.933, 21.386], [8.614, 9.922, 16.225], [8.651, 5.733, 18.08], [7.119, 3.247, 19.292], [0.164, 2.869, 19.243], [3.684, 7.913, 18.247], [2.271, 7.243, 16.674], [3.402, 8.544, 14.186], [0.079, 9.438, 22.969], [7.08, 9.437, 22.967], [8.83, 10.587, 23.398], [5.605, 4.467, 19.765], [5.001, 1.457, 15.938], [5.284, 7.681, 19.475], [0.557, 9.75, 19.638], [1.686, 4.28, 19.437], [7.08, 0.408, 21.58], [1.829, 5.397, 17.47], [6.808, 7.549, 15.644], [8.829, 8.146, 23.336], [4.354, 9.82, 15.426], [8.838, 1.671, 19.764], [7.081, 4.191, 22.966], [5.459, 1.808, 19.782], [8.828, 5.34, 23.396], [1.364, 1.244, 19.73], [0.08, 4.189, 22.973], [0.942, 3.5, 17.278], [5.328, 2.9, 23.338], [3.748, 2.663, 17.968], [0.08, 0.406, 21.578], [0.082, 5.655, 21.58], [1.828, 2.9, 23.343], [8.832, 6.774, 21.867], [3.571, 8.185, 21.384], [9.055, 4.156, 19.275], [3.579, 5.659, 21.579], [3.907, 9.981, 17.49], [8.958, 9.466, 19.454], [10.11, 0.208, 12.634], [1.088, 7.797, 12.076], [2.813, 4.634, 15.836], [2.776, 2.387, 15.93], [8.047, 2.153, 14.275], [4.83, 7.875, 16.45], [0.169, 10.083, 17.789], [9.731, 3.633, 13.528], [6.867, 3.366, 15.759], [0.104, 8.828, 14.415], [1.684, 9.702, 13.276], [7.021, 1.972, 17.621], [8.711, 7.097, 15.182], [3.758, 6.486, 14.982], [9.669, 1.983, 17.412], [9.586, 7.217, 13.216], [9.152, 4.091, 15.842], [-0.127, 8.307, 16.466], [8.36, 10.484, 14.183], [2.819, 0.525, 14.729]]}, "run_times": ["melt and quench of 2 cells with the learned potential PET-MAD, 64 runs (164 atoms): 1,919 to 4,267 s each on 4 vCPUs (AMD EPYC, Intel Xeon).", "r²SCAN relaxation in VASP, 128 runs (164 atoms): 941 to 3,904 s each on 16 vCPUs (AMD EPYC, Intel Xeon).", "HSE06 single point in VASP, 4 runs (164 atoms): 1,253 to 2,311 s each on 16 vCPUs (AMD EPYC, Intel Xeon)."]}